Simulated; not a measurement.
{"formula": "C6Br2F4", "space_group": "P2_1/c", "property": "orbital make-up of the electronic states", "method": {"name": "r²SCAN+rVV10, with Löwdin's projections of the states", "program": "our DFT code", "known_error": "In our tests on 61 crystals, our DFT code and VASP agreed within 0.05 eV on a centre and 1 point on a share nine times in ten, but another choice of orbitals often changes a share by 10 to 60% of itself, and typically moves a centre by 0.1 eV, or by 0.3 for an early metal's d and 0.7 for a metal's p."}, "notes": ["Our DFT code projects the states on free atoms' orbitals, made orthogonal by Löwdin's method, and our own script averages over energy, so counts and shares are approximate.", "A shell's centre is the mean energy of the middle 80% of its filled states, over all its element's atoms, and its marks are the means around their 10% and 90% points. Its count includes its share of the bonds, so a formally empty shell has one too.", "Energies are from the valence-band top, and states are counted down to −12 eV. A shell may have gaps between its marks, so its centre is a mean and needn't be a level. Weight in a distant band can pull a mark far out, and the centre too.", "The shares of the highest filled and the lowest empty state are means over any states that are degenerate with them. Those within 0.3 eV can differ, since a flatter band nearby can outweigh that state.", "These states are calculated without spin–orbit coupling, which would split Br 4p.", "The remaining notes are on the crystal's structure and ground state.", "In a crystal of molecules, the gap in r²SCAN+rVV10 was typically 35 to 45% narrower than by G₀W₀ in our tests."], "caution": "Some of these results are doubtful; see the notes after them.", "structure": {"cell": {"a": 6.028, "b": 24.15, "c": 5.006, "beta": 94.79}, "sites": [["C", "4e", 0.0173, 0.1794, 0.1779], ["C", "4e", 0.0623, 0.1071, 0.8586], ["C", "4e", 0.1378, 0.5834, 0.582], ["C", "4e", 0.1394, 0.1551, 0.9869], ["C", "4e", 0.1844, 0.657, 0.2613], ["C", "4e", 0.2592, 0.6089, 0.3922], ["Br", "4e", 0.2462, 0.5201, 0.7633], ["Br", "4e", 0.3523, 0.692, 0.0126], ["F", "4e", 0.0966, 0.2248, 0.3012], ["F", "4e", 0.1823, 0.085, 0.6748], ["F", "4e", 0.3288, 0.1782, 0.9246], ["F", "4e", 0.4532, 0.5872, 0.3379]], "relaxed_in": "r²SCAN+rVV10", "starting_structure": "a measured one from the Crystallography Open Database"}, "values": {"filled_shells": {"C 2p": {"electrons_per_atom": 2.4, "centre_eV": -5.64, "lower_mark_eV": -10.2, "upper_mark_eV": -0.4}, "Br 4p": {"electrons_per_atom": 5.0, "centre_eV": -2.32, "lower_mark_eV": -5.7, "upper_mark_eV": -0.6}, "F 2p": {"electrons_per_atom": 5.2, "centre_eV": -6.15, "lower_mark_eV": -9.4, "upper_mark_eV": -3.4}}, "shares_within_0.3_eV_of_the_valence_band_top_percent": {"C 2p": 55, "Br 4p": 31, "F 2p": 13, "the rest": 1}, "shares_within_0.3_eV_of_the_conduction_band_bottom_percent": {"C 2p": 27, "Br 4p": 26, "F 2p": 9, "the rest": 38}, "shares_of_the_highest_filled_state_percent": {"C 2p": 51, "Br 4p": 37, "F 2p": 11, "the rest": 1}, "shares_of_the_lowest_empty_state_percent": {"C 2p": 27, "Br 4p": 24, "F 2p": 9, "the rest": 41}}, "ground_state": {"method": "r²SCAN+rVV10", "program": "our DFT code", "energy_above_hull_meV_per_atom": 286, "magnetic_order": "none"}, "notes_on_the_results": {"notes": ["What a shell has below the lowest energy that is counted, as in the 2s bands of N, O and F, is left out, so its count can be short. That limit may run through a band here, so the marks and centres of C 2p may depend on it.", "The rest of the states lies in shells that aren't named, such as most elements' outer s, or in no orbital, as between the atoms. At the lowest empty state it is so large that the named shells are a poor description."]}, "run_times": {"this_property": ["Our DFT code, r²SCAN+rVV10 single point with density of states (48 atoms, 60 k-points, 297-point k-mesh for the density of states): 3.5 min on 16 vCPUs (Intel Xeon)."]}}